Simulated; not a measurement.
{"formula": "Cs2CaI3Br", "space_group": "Immm", "property": "relaxed structure and formation energy", "method": {"name": "r²SCAN+rVV10", "program": "our DFT code"}, "notes": ["A learned potential took the relaxation's first steps, and DFT finished it. No distortion of lower symmetry was looked for, except any that an order of spins or orbitals brings, so the crystal may be unstable against one.", "The values with spin–orbit coupling rest on a further run, with no atom moved. All the others leave it out. In our tests on six compounds, our DFT code and VASP differed by 0.01 eV per atom on average in the coupling's effect on the formation energy.", "The hull is built from a list of measured and predicted phases of these elements, in the same method. Most of those were relaxed by a learned potential and then loosely by DFT, which in a few left the potential's cell as it was.", "A label such as I1 counts that element's sites, in the structure's order.", "The formation energy is relative to bcc Cs, fcc Ca, solid I₂ and solid Br₂.", "Our list of phases has no other structure of this formula, so none was compared.", "The gap of a halide in r²SCAN+rVV10 is typically 25 to 35% too narrow, by our tests.", "With spin–orbit coupling a gap in r²SCAN+rVV10 is usually too narrow, so it needn't be nearer the real one than the gap without."], "values": {"formation_energy_eV_per_atom": -1.925, "energy_above_hull_meV_per_atom": 19, "cohesive_energy_eV_per_atom": 3.3, "band_gap_eV": 4.5, "gap_is_direct": false, "least_direct_gap_eV": 4.58, "density_g_per_cm3": 3.9, "volume_Å3_per_atom": 46.64, "magnetic_order": "none", "formation_energy_with_spin_orbit_eV_per_atom": -1.912, "band_gap_with_spin_orbit_eV": 4.28, "least_direct_gap_with_spin_orbit_eV": 4.28, "dimensions_of_bonding": 3, "is_polar": false, "nearest_neighbours_Å": {"Ca–Br": 2.82, "Ca–I": 3.02, "Cs–I": 3.78}, "neighbours": {"Cs": "7 I (1 at 3.78, 2 at 3.89 and 4 at 4.15 Å) and 2 Br at 4.04 Å", "Ca": "2 Br at 2.82 Å and 4 I (2 at 3.02 and 2 at 3.13 Å) [CaBr₂I₄ octahedron]", "I1": "2 Ca at 3.02 Å (180° apart) and 4 Cs at 3.89 Å", "I2": "1 Ca at 3.13 Å and 5 Cs (1 at 3.78 and 4 at 4.15 Å)", "Br": "2 Ca at 2.82 Å (180° apart) and 4 Cs at 4.04 Å"}, "lowest_mixture_of_other_formulas": [{"formula": "Cs2CaI2Br2", "space_group": "I4/mmm", "share_of_atoms": 0.5, "formation_energy_eV_per_atom": -2.045, "structure_is_by_analogy": true}, {"formula": "CsCaI3", "space_group": "Pnma", "share_of_atoms": 0.357, "formation_energy_eV_per_atom": -1.859, "structure_is_from": "the Materials Project"}, {"formula": "CsI", "space_group": "Pm-3m", "share_of_atoms": 0.143, "formation_energy_eV_per_atom": -1.802, "structure_is_from": "the Materials Project"}], "energy_above_that_mixture_meV_per_atom": 19}, "structure": {"cell": {"a": 5.637, "b": 6.036, "c": 19.187}, "sites": [["Cs", "4i", 0, 0, 0.3601], ["Ca", "2a", 0, 0, 0], ["I", "2d", 0.5, 0, 0.5], ["I", "4i", 0, 0, 0.1629], ["Br", "2b", 0, 0.5, 0.5]], "relaxed_in": "r²SCAN+rVV10", "before_relaxation": {"source": "a calculated one from the Alexandria database", "space_group": "Immm", "cell": {"a": 5.759, "b": 6.178, "c": 19.569}, "sites": [["Cs", "4i", 0, 0, 0.3588], ["Ca", "2a", 0, 0, 0], ["I", "2d", 0.5, 0, 0.5], ["I", "4i", 0, 0, 0.161], ["Br", "2b", 0, 0.5, 0.5]]}}, "notes_on_the_results": {"notes": ["Through its 4 I and 2 Br, Ca shares corners with 4 Ca (Ca–Br/I–Ca 180°). That count leaves out Cs.", "No moments survive from a start with parallel spins.", "The band gap is indirect, from the zone-boundary point k = (0.5, 0.5, 0) to Γ. The least direct gap lies at Γ. Here k is in the reciprocal axes of the conventional cell."], "on_the_method": {"known_error": "On compounds with a large volume per atom in our tests, it missed measured formation enthalpies by 0.06 eV per atom and volumes by 1.7% on average. Its competing phases and elements may have used any of our builds. Put on one zero, their energies agreed within 0.13 meV per atom in nine of ten, but about one magnetic run in fifty ended in another state."}}, "run_times": {"relaxation_and_ground_state": ["The learned potential PET-MAD, first guess at the structure, which DFT may not use (7 atoms): 15 s on 4 vCPUs (AMD EPYC).", "Our DFT code, r²SCAN+rVV10 single point, 2 runs (7 atoms): 7 s (32 k-points, spin-polarised) and 8 s (24 k-points) on 4 vCPUs.", "Our DFT code, r²SCAN+rVV10 relaxation (7 atoms, 32 k-points, 6 steps): 9 s on 4 vCPUs (AMD EPYC).", "Our DFT code, r²SCAN+rVV10 relaxation (7 atoms, 144 k-points, 2 steps): 7 s on 16 vCPUs (Intel Xeon).", "Our DFT code, r²SCAN+rVV10 single point with band energies, 2 runs (7 atoms, 32 k-points): 7 s (bands at 19 k-points) and 11 s (bands at 61 k-points) on 4 vCPUs (AMD EPYC).", "Our DFT code, r²SCAN+rVV10+SOC single point with band energies, 2 runs (7 atoms, 24 k-points): 5 s (bands at 10 k-points) and 8 s (with a search for the band edges over many further k-points) on 16 vCPUs (AMD EPYC).", "Together these used 9.1 vCPU-minutes."]}}